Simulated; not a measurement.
{"formula": "Y2FeGe4", "space_group": "Amm2", "property": "electron–phonon coupling and superconductivity", "method": {"name": "An attempt at harmonic phonons and their coupling to the electrons by linear response in r²SCAN, without spin–orbit coupling, and then at the isotropic Eliashberg equations, with an assumed μ* of 0.13, the conventional value (arXiv:cond-mat/9604124), which we take at the phonons' root mean square energy", "program": "dft", "known_error": "In our tests on 39 superconductors it gave 0.3 to 5.5 times the measured transition temperature, and typically 1.3 times, on 20 its λ was typically 1.5 times the value inferred from experiment, and a few metals that hardly superconduct, or don't, got transitions of up to 12 K."}, "notes": ["The remaining notes are on the crystal's structure and ground state.", "r²SCAN puts the magnetic metals Cr, Fe and Co too low in energy beside many of their compounds, so one that has been made can seem unstable, most of all where that element is among its competing phases.", "r²SCAN can give a metal moments that are too large, or that the real one lacks, and can choose the wrong order."], "caution": "Some of these results are doubtful; see the notes after them.", "values": {"electron_phonon_coupling_lambda": null, "superconducting_temperature_K": null}, "structure": {"cell": {"a": 4.068, "b": 4.201, "c": 16.111}, "sites": [["Y", "2a", 0, 0, 0], ["Y", "2b", 0.5, 0, 0.2108], ["Fe", "2a", 0, 0, 0.7961], ["Ge", "2a", 0, 0, 0.3623], ["Ge", "2a", 0, 0, 0.6512], ["Ge", "2b", 0.5, 0, 0.5517], ["Ge", "2b", 0.5, 0, 0.8653]], "relaxed_in": "r²SCAN", "starting_structure": "a calculated one, made by putting other elements into a structure from the Materials Project or the Crystallography Open Database and relaxing it with the learned potential PET-OMat"}, "ground_state": {"method": "r²SCAN", "program": "dft", "energy_above_hull_meV_per_atom": 29, "magnetic_order": "antiferromagnetic"}, "notes_on_the_results": {"notes": ["No value is given. The ground state has moments, which a run in PBEsol didn't keep, and this calculation is of the crystal without them.", "The run's numbers follow all the same. They may be far off.", "The DFT code relaxed the crystal again in r²SCAN, where its volume is 2.3% smaller and its cell's proportions change by 3%. Linear response gave its harmonic phonons and their coupling to the electrons, on a mesh that stands for a supercell 12 Å wide. The electrons' smearing of 0.4 eV, with which the phonons were calculated, can hide a weak charge-density wave. For the sums over the Fermi surface, the phonons and their coupling were interpolated onto a much denser mesh.", "Coupling: λ = 0.85, with 0.79 states per eV per atom at r²SCAN's Fermi level. The density of states is averaged over much less than 0.1 eV, and a mean over that range differs from it. The phonons that couple have a logarithmic mean of 14.4 meV and a root mean square of 17.8 meV, so λ⟨ω²⟩ = 270 meV². That product goes inversely as the mass of the atoms that move, so it weighs light atoms most, and compares the strength of scattering only between crystals of like masses. The highest phonon is 42.5 meV.", "Phonons under 13.6 meV give half of λ. By wavevector, the 41% of the zone that couples most strongly gives half. The three lowest of the 21 branches give 32%. By the atoms that move, Y gives 0.23, Fe gives 0.11 and Ge gives 0.52.", "Transition: the isotropic Eliashberg equations give 7.0 K with an assumed repulsion of μ* = 0.13 at the phonons' root mean square energy, 8.8 K with 0.10 and 5.4 K with 0.16. McMillan's formula gives 7.4 K, and Allen and Dynes's 7.7 K.", "The anisotropic equations, which let the gap vary over the Fermi surface as it can in a clean crystal, and follow the density of states away from the Fermi level, give 7.9 K. At a quarter of that temperature, the middle 90% of the states at the Fermi level have gaps of 1.00 to 1.59 meV, a spread of 47% of their mean.", "The coupling makes the electrons 1 + λ = 1.85 times as heavy, and with that their heat capacity over the temperature is γ = 24.19 mJ/(mol K²) per formula unit. The bands alone give a plasma energy of E = 2.9 eV and a Fermi speed of v = 0.28 × 10⁶ m/s, in the mean over directions. Without defects, the London penetration depth is then ħc√(1 + λ)/E = 94 nm. Mitrović's fit gives a superconducting gap of Δ = 1.12 meV for the isotropic transition, and so a coherence length of ħv/(πΔ(1 + λ)) = 27.9 nm.", "With an eighth of the points on the mesh for the Fermi surface, λ comes out within 1%, and the transition within 0.1 K. The full mesh's density of states is within 3% of the converged one. The phonons' own mesh wasn't refined. The phonons were calculated directly at none of the wavevectors that would double the primitive cell, so an instability there could be missed.", "The Fermi level lies on a narrow peak, where the density of states is 35% above its mean over about 0.2 eV either way. The smeared phonons don't feel that peak, and scattering would wash it out, so λ may be too high. Spin fluctuations are left out, and if they are strong here they would lower the transition, or remove it.", "The remaining notes are on the crystal's structure and ground state.", "Against the structure on which the magnetic orders were first compared, the lowest one's relaxation strains the crystal by up to 1.9% and shifts atoms by up to 0.07 Å."]}, "run_times": {"this_property": ["r²SCAN single point, 2 runs (7 atoms): 10 s (64 k-points) and 42 s (672 k-points) on 4 vCPUs (Intel Xeon).", "r²SCAN relaxation (7 atoms, 270 k-points, 6 steps): 19 s on 16 vCPUs (Intel Xeon).", "r²SCAN DFPT electron–phonon coupling with its ground state, Boltzmann resistivity and Eliashberg equations (7 atoms, 405 k-points, 15-point q-mesh, 7,680-point fine k- and q-mesh): 18 min on 60 vCPUs (Intel Xeon).", "Together these used 19 vCPU-hours."]}}